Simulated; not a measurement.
{"molecule": "IrO2(OH)", "what": "How hydroxodioxoiridium ionises, takes up an electron and breaks into ions, in the gas", "formula": "HIrO3", "ligands": {"OH": "hydroxo"}, "about": "Each species is calculated as one molecule in vacuum, in its lowest form found. Molecules are chosen to fill series, and some have never been made.", "series": ["The ions of MO2(OH), in the gas", "The ions of IrO2X, in the gas", "The ions of IrOₙ(OH), in the gas", "The ions of IrO2(OH)ₙ, in the gas", "Ions by the loss of O from MO2(OH), in the gas", "Ions by the loss of O from IrO2X, in the gas", "Ions by the loss of O from IrO2(OH)ₙ, in the gas", "Ions by the loss of OH from MO2(OH), in the gas", "Ions by the loss of X from IrO2X, in the gas", "Ions by the loss of OH from IrOₙ(OH), in the gas"], "method": {"program": "PySCF 2.15.1, with density fitting. Our own code converges most of its orbitals, by direct minimisation, moves the atoms, and does some of its sums in a faster order.", "structures": "Relaxed in ωB97X-D3(BJ) and def2-TZVP (def2-SVP on C and H past 12 atoms), with core potentials beyond Kr, and with diffuse s and p functions for an anion. Differences of its forces gave the harmonic vibrations. Hirshfeld's charges and spins rest on spherical, spin-restricted Hartree–Fock atoms in their ground configurations, with fractional fillings.", "search": "A neutral's shapes, conformers and spins were searched with the learned potential OrbMol-v2, and then with DFT. Each ion was relaxed in its likely spins, first in def2-SVP, from the neutral's structure, from forms that the potential proposed and, with up to 8 atoms, from stretched and bent ones. It's the lowest form that any start reached, even if its bonds changed. Other isomers weren't searched for, and may lie lower.", "energies": "Differences of single points on those structures, with all electrons and scalar relativity (X2C), in x2c-TZVPPall with diffuse s, p and d functions (on H, x2c-TZVPall with a diffuse s). Each electronic state is the lowest found in ωB97X-D3(BJ), and the other methods start from it. Open shells are unrestricted, and so is a singlet where that was found to lower it. The main method is ωB97M-V, whose VV10 term is added after convergence, and B2GP-PLYP is a double hybrid. Each species has the spin that is lowest in ωB97M-V, unless all three other functionals put another lower. PBE0, and r²SCAN more so, tend to spread a hole or an extra electron too widely, which makes such ions too stable. An anion counts only if it holds its electron, in ωB97M-V and at its own structure, since the energy of one that doesn't depends on the basis.", "CCSD(T)": "On BHandHLYP's determinant of the same state, in x2c-QZVPPall with diffuse s to f functions (on H, x2c-TZVPPall with diffuse s and p). The empty orbitals are cut to the natural ones with fillings over about 10⁻⁴, and MP2 adds the rest. The valence is correlated, with the outer core of groups 1 to 12 and the filled d shell of groups 13 and 14. It isn't extrapolated to a complete basis.", "shared_terms": "Every method's value includes the same spin–orbit shift, from two-component X2C with Boettger's screening, in a split-valence basis, with 30% exact and 70% non-collinear Slater exchange, whose spin part is scaled where a transition metal's spin would otherwise change. In tests that scaling itself lowered a state by up to 0.14 eV (2% of an ionisation energy), and which states had it isn't recorded. The shift can also miss much of a degenerate level's lowering, which matters most in small radicals of heavy metals. Adiabatic values and thresholds are for 0 K, with the same unscaled zero-point energies. Vertical ones have none. An affinity is positive where the anion lies below the neutral.", "neutrals_whose_search_was_refined_in_PBE0-D3(BJ)_in_dft": ["OH"]}, "checks_against_measurements": ["On 24 measured vertical ionisation energies of transition metals' compounds (d⁰ and d¹⁰ halides and oxides, metallocenes and two carbonyls), ωB97M-V is off by a mean of 0.22 eV (2.3%), which passes the limit of 5% that was set beforehand, as do its trends. It had no case like this one, so this counts as unchecked.", "On 23 measured adiabatic ionisation energies of transition metals' compounds (small oxides, carbonyls, Cp compounds and three monofluorides), ωB97M-V is off by a mean of 0.22 eV (2.9%), which passes the limit of 5% that was set beforehand, as do its trends. It had no case like this one, so this counts as unchecked.", "On 36 measured adiabatic electron affinities of transition metals' compounds (mostly oxides and carbonyls, with only two halides), ωB97M-V is off by a mean of 0.20 eV (9.8%), which passes the limit of 12% that was set beforehand, as do its trends. It had no case like this one, so this counts as unchecked.", "On 14 measured vertical detachment energies (two thirds of them of metal halides' closed-shell anions), ωB97M-V is off by a mean of 0.13 eV (2.7%), but that is too few to judge. It gave no value for 1 more. Its mean signed error is -2.0%, and its largest is 0.22 eV. Its differences between related molecules are 17% off, and 5 of the 5 that are clearly not zero have the right sign. The other methods' mean errors are PBE0-D3(BJ) 11.1% on 14, r²SCAN-D4 15.0% on 14, B2GP-PLYP-D3(BJ) 5.4% on 14, CCSD(T) 1.2% on 14.", "On 16 measured thresholds of dissociative ionisation (of halomethanes, three hydrides and three carbonyls), ωB97M-V is off by a mean of 0.25 eV (2.1%), which passes the limit of 3% that was set beforehand, as do its trends. It had no case like this one, so this counts as unchecked.", "Vertical affinities and the other thresholds have no check of their own."], "check_of_the_search": "120 of these molecules, of up to 25 atoms, were drawn at random and calculated again from other starts, with twice the search. Of 63 main-group ones, 59 kept their ionisation energies and adiabatic affinity within 0.05 eV (about 0.5% of an ionisation energy), and in 1 a value changed by over 0.2 eV or only one search found the ion. Of 57 with a transition metal, 54 kept their ionisation energies and adiabatic affinity within 0.05 eV (about 0.5% of an ionisation energy), and in none a value changed by over 0.2 eV or only one search found the ion.", "check_in_a_second_code": "Psi4 1.11 repeated ωB97M-V's single points for 56 small molecules drawn at random, from its own first guess and with no search for the electronic state. Of 99 adiabatic ionisation energies and affinities, 88 agree within 0.02 eV (about 0.2% of an ionisation energy, or 1% of an affinity), and 9 differ by over 0.1 eV. In 8 of those Psi4's total energies are the higher, as they would be if it stopped in a higher state. The median difference is 0.3 meV. ", "doubts": ["Some of these results are doubtful; see the notes after them."], "ionisation": {"vertical_ionisation_energy": {"eV": {"ωB97M-V": 10.77, "PBE0-D3(BJ)": 10.63, "r²SCAN-D4": 10.36, "B2GP-PLYP-D3(BJ)": 11.85, "CCSD(T)": 10.7}, "agreement": "They agree on its sign, and span 1.49 eV (14% of ωB97M-V's).", "of_which_eV": {"spin–orbit": -0.12}}, "adiabatic_ionisation_energy": {"eV": {"ωB97M-V": 10.35, "PBE0-D3(BJ)": 10.22, "r²SCAN-D4": 10.0, "B2GP-PLYP-D3(BJ)": 10.95, "CCSD(T)": 10.35}, "agreement": "They agree on its sign, and span 0.95 eV (9% of ωB97M-V's).", "of_which_eV": {"zero-point": -0.05, "spin–orbit": -0.07}}, "the_ion's_relaxation_from_the_neutral's_structure_in_ωB97M-V_eV": -0.41, "the_orbital_that_is_emptied_in_ωB97M-V": {"percent_on": {"Ir 5d": 54, "O 2p": 41}, "rms_radius_Å": 1.5, "without_that_electron_it_is_a": "doublet"}}, "attachment": {"vertical_electron_affinity": {"eV": {"ωB97M-V": 1.96, "PBE0-D3(BJ)": 1.85, "r²SCAN-D4": 1.62, "B2GP-PLYP-D3(BJ)": 1.42, "CCSD(T)": 1.56}, "agreement": "They agree on its sign, and span 0.54 eV (28% of ωB97M-V's).", "of_which_eV": {"spin–orbit": -0.01}}, "adiabatic_electron_affinity": {"eV": {"ωB97M-V": 2.36, "PBE0-D3(BJ)": 2.25, "r²SCAN-D4": 2.12, "B2GP-PLYP-D3(BJ)": 1.97, "CCSD(T)": 2.09}, "agreement": "They agree on its sign, and span 0.39 eV (17% of ωB97M-V's).", "of_which_eV": {"zero-point": 0.03, "spin–orbit": -0.02}}, "anion's_vertical_detachment_energy": {"eV": {"ωB97M-V": 2.7, "PBE0-D3(BJ)": 2.54, "r²SCAN-D4": 2.33, "B2GP-PLYP-D3(BJ)": 2.95, "CCSD(T)": 2.56}, "agreement": "They agree on its sign, and span 0.62 eV (23% of ωB97M-V's).", "of_which_eV": {"spin–orbit": 0.0}}, "the_ion's_relaxation_from_the_neutral's_structure_in_ωB97M-V_eV": -0.37, "the_extra_electron's_orbital_in_the_relaxed_anion_in_ωB97M-V": {"percent_on": {"O 2p": 53, "Ir 5d": 46}, "rms_radius_Å": 1.4, "note": "One of the two states is a broken-symmetry singlet, which can make this orbital too local.", "without_that_electron_it_is_a": "singlet"}}, "breaking": {"a_threshold_is": "The least energy that an electron has to bring, for two parts at rest in their lowest forms. An ion can appear later than that, since no barrier or rate of breaking is calculated, and attachment happens only at the molecule's resonances, which aren't calculated either. A negative threshold means that the step gives out energy. To break a bond into neutrals or an ion pair, an electron usually has to excite the molecule first, which can take several eV more than the energy given. Only the breaks that are listed were calculated, and another, such as one within a ligand or the loss of H2 or HX, may need less.", "breaks": [{"parts": [{"species": "IrO(OH)", "name": "hydroxooxoiridium", "spins": {"IrO(OH)": "singlet", "IrO(OH)⁺": "doublet", "IrO(OH)⁻": "doublet"}, "in_ωB97M-V_eV": {"adiabatic ionisation energy": 9.67, "adiabatic electron affinity": 1.96}}, {"species": "O", "name": "oxygen atom", "spins": {"O": "triplet", "O⁺": "quartet", "O⁻": "doublet"}, "in_ωB97M-V_eV": {"adiabatic ionisation energy": 13.79, "adiabatic electron affinity": 1.47}}], "thresholds": [{"bond dissociation energy at 0 K": "IrO2(OH) → IrO(OH) + O", "eV": {"ωB97M-V": 4.28, "PBE0-D3(BJ)": 4.5, "r²SCAN-D4": 5.0, "B2GP-PLYP-D3(BJ)": 4.74, "CCSD(T)": 4.52}, "agreement": "They agree on its sign, and span 0.72 eV (17% of ωB97M-V's).", "of_which_eV": {"zero-point": -0.13, "spin–orbit": -0.09}}, {"dissociative ionisation": "e⁻ + IrO2(OH) → IrO(OH)⁺ + O + 2 e⁻", "eV": {"ωB97M-V": 13.95, "PBE0-D3(BJ)": 14.13, "r²SCAN-D4": 14.66, "B2GP-PLYP-D3(BJ)": 14.43, "CCSD(T)": 14.27}, "agreement": "They agree on its sign, and span 0.71 eV (5% of ωB97M-V's).", "of_which_eV": {"zero-point": -0.12, "spin–orbit": 0.05}, "dissociation_energy_of_IrO2(OH)⁺_into_these_in_ωB97M-V_eV": 3.6}, {"dissociative ionisation": "e⁻ + IrO2(OH) → IrO(OH) + O⁺ + 2 e⁻", "eV": {"ωB97M-V": 18.07, "PBE0-D3(BJ)": 18.33, "r²SCAN-D4": 18.68, "B2GP-PLYP-D3(BJ)": 18.39, "CCSD(T)": 18.02}, "agreement": "They agree on its sign, and span 0.66 eV (4% of ωB97M-V's).", "of_which_eV": {"zero-point": -0.13, "spin–orbit": -0.09}, "dissociation_energy_of_IrO2(OH)⁺_into_these_in_ωB97M-V_eV": 7.72}, {"dissociative attachment": "e⁻ + IrO2(OH) → IrO(OH)⁻ + O", "eV": {"ωB97M-V": 2.33, "PBE0-D3(BJ)": 2.55, "r²SCAN-D4": 3.1, "B2GP-PLYP-D3(BJ)": 2.95, "CCSD(T)": 2.64}, "agreement": "They agree on its sign, and span 0.77 eV (33% of ωB97M-V's).", "of_which_eV": {"zero-point": -0.16, "spin–orbit": -0.07}, "dissociation_energy_of_IrO2(OH)⁻_into_these_in_ωB97M-V_eV": 4.68}, {"dissociative attachment": "e⁻ + IrO2(OH) → IrO(OH) + O⁻", "eV": {"ωB97M-V": 2.82, "PBE0-D3(BJ)": 3.14, "r²SCAN-D4": 3.51, "B2GP-PLYP-D3(BJ)": 3.37, "CCSD(T)": 3.13}, "agreement": "They agree on its sign, and span 0.69 eV (24% of ωB97M-V's).", "of_which_eV": {"zero-point": -0.13, "spin–orbit": -0.09}, "dissociation_energy_of_IrO2(OH)⁻_into_these_in_ωB97M-V_eV": 5.17}, {"ion pair": "e⁻ + IrO2(OH) → IrO(OH)⁺ + O⁻ + e⁻", "eV": {"ωB97M-V": 12.48, "PBE0-D3(BJ)": 12.76, "r²SCAN-D4": 13.17, "B2GP-PLYP-D3(BJ)": 13.05, "CCSD(T)": 12.88}, "agreement": "They agree on its sign, and span 0.69 eV (6% of ωB97M-V's).", "of_which_eV": {"zero-point": -0.12, "spin–orbit": 0.05}}]}, {"parts": [{"species": "IrO2", "name": "iridium dioxide", "spins": {"IrO2": "doublet", "IrO2⁺": "singlet", "IrO2⁻": "singlet"}, "in_ωB97M-V_eV": {"adiabatic ionisation energy": 10.64, "adiabatic electron affinity": 3.5}}, {"species": "OH", "name": "hydroxyl radical", "spins": {"OH": "doublet", "OH⁺": "triplet", "OH⁻": "singlet"}, "in_ωB97M-V_eV": {"adiabatic ionisation energy": 12.98, "adiabatic electron affinity": 1.7}}], "thresholds": [{"bond dissociation energy at 0 K": "IrO2(OH) → IrO2 + OH", "eV": {"ωB97M-V": 3.43, "PBE0-D3(BJ)": 3.54, "r²SCAN-D4": 3.87, "B2GP-PLYP-D3(BJ)": 3.64, "CCSD(T)": 3.57}, "agreement": "They agree on its sign, and span 0.44 eV (13% of ωB97M-V's).", "of_which_eV": {"zero-point": -0.19, "spin–orbit": 0.11}}, {"dissociative ionisation": "e⁻ + IrO2(OH) → IrO2⁺ + OH + 2 e⁻", "eV": {"ωB97M-V": 14.07, "PBE0-D3(BJ)": 14.11, "r²SCAN-D4": 14.26, "B2GP-PLYP-D3(BJ)": 13.84, "CCSD(T)": 13.92}, "agreement": "They agree on its sign, and span 0.42 eV (3% of ωB97M-V's).", "of_which_eV": {"zero-point": -0.18, "spin–orbit": -0.08}, "dissociation_energy_of_IrO2(OH)⁺_into_these_in_ωB97M-V_eV": 3.72}, {"dissociative ionisation": "e⁻ + IrO2(OH) → IrO2 + OH⁺ + 2 e⁻", "eV": {"ωB97M-V": 16.41, "PBE0-D3(BJ)": 16.5, "r²SCAN-D4": 16.86, "B2GP-PLYP-D3(BJ)": 16.57, "CCSD(T)": 16.5}, "agreement": "They agree on its sign, and span 0.45 eV (3% of ωB97M-V's).", "of_which_eV": {"zero-point": -0.23, "spin–orbit": 0.11}, "dissociation_energy_of_IrO2(OH)⁺_into_these_in_ωB97M-V_eV": 6.06}, {"dissociative attachment": "e⁻ + IrO2(OH) → IrO2⁻ + OH", "eV": {"ωB97M-V": -0.07, "PBE0-D3(BJ)": 0.09, "r²SCAN-D4": 0.36, "B2GP-PLYP-D3(BJ)": 0.2, "CCSD(T)": -0.02}, "agreement": "They disagree on its sign, and span 0.43 eV (614% of ωB97M-V's).", "of_which_eV": {"zero-point": -0.19, "spin–orbit": 0.05}, "dissociation_energy_of_IrO2(OH)⁻_into_these_in_ωB97M-V_eV": 2.29}, {"dissociative attachment": "e⁻ + IrO2(OH) → IrO2 + OH⁻", "eV": {"ωB97M-V": 1.73, "PBE0-D3(BJ)": 1.96, "r²SCAN-D4": 2.26, "B2GP-PLYP-D3(BJ)": 1.9, "CCSD(T)": 1.79}, "agreement": "They agree on its sign, and span 0.53 eV (31% of ωB97M-V's).", "of_which_eV": {"zero-point": -0.19, "spin–orbit": 0.11}, "dissociation_energy_of_IrO2(OH)⁻_into_these_in_ωB97M-V_eV": 4.09}, {"ion pair": "e⁻ + IrO2(OH) → IrO2⁺ + OH⁻ + e⁻", "eV": {"ωB97M-V": 12.37, "PBE0-D3(BJ)": 12.53, "r²SCAN-D4": 12.65, "B2GP-PLYP-D3(BJ)": 12.11, "CCSD(T)": 12.14}, "agreement": "They agree on its sign, and span 0.54 eV (4% of ωB97M-V's).", "of_which_eV": {"zero-point": -0.18, "spin–orbit": -0.08}}]}], "notes": ["In ωB97M-V the lowest dissociative ionisation here is e⁻ + IrO2(OH) → IrO(OH)⁺ + O + 2 e⁻, at 13.95 eV. Another is lower in PBE0-D3(BJ), r²SCAN-D4, B2GP-PLYP-D3(BJ) and CCSD(T).", "In ωB97M-V the lowest dissociative attachment here is e⁻ + IrO2(OH) → IrO2⁻ + OH, at -0.07 eV. It's the lowest in the other methods too."]}, "structures": [{"species": "IrO2(OH)", "spin": "singlet", "spins_relaxed": ["singlet", "triplet", "quintet"], "electronic_energies_of_other_low_spins_over_this_one_eV": {"triplet": {"ωB97M-V": 0.53, "PBE0-D3(BJ)": 0.44, "r²SCAN-D4": 0.43, "B2GP-PLYP-D3(BJ)": 1.01}}, "starts_relaxed": {"by the learned potential": 38, "by DFT": 16}, "in_ωB97X-D3(BJ)": {"parts": [{"part": "Ir", "count": 1, "Hirshfeld_charge_e": 0.57}, {"part": "O", "count": 2, "distances_Å": {"Ir–O": 1.67}, "Hirshfeld_charge_e": -0.23}, {"part": "OH", "count": 1, "distances_Å": {"Ir–O": 1.879}, "Hirshfeld_charge_e": -0.1}], "angles_degrees": {"O–Ir–O": [112, 137]}, "zero_point_energy_eV": 0.561, "harmonic_wavenumbers_cm⁻¹": "233 242 295 584 710 1036 1051 1091 3804", "atoms_Å": "Ir 0.000 0.000 0.000; O 0.169 -1.636 -0.290; O 0.838 1.396 -0.372; O -1.508 0.362 1.060; H -2.279 0.519 0.498"}}, {"species": "IrO2(OH)⁺", "spin": "doublet", "⟨S²⟩_in_ωB97M-V": 0.77, "spins_relaxed": ["doublet", "quartet"], "starts_relaxed": {"by the learned potential": 26, "by DFT": 13}, "in_ωB97X-D3(BJ)": {"parts": [{"part": "Ir", "count": 1, "Hirshfeld_charge_e": 0.95, "Hirshfeld_spin": 0.45}, {"part": "O", "count": 2, "distances_Å": {"Ir–O": 1.655}, "Hirshfeld_charge_e": -0.03, "Hirshfeld_spin": 0.19}, {"part": "OH", "count": 1, "distances_Å": {"Ir–O": 1.802}, "Hirshfeld_charge_e": 0.11, "Hirshfeld_spin": 0.18}], "angles_degrees": {"O–Ir–O": [117, 124]}, "zero_point_energy_eV": 0.51, "harmonic_wavenumbers_cm⁻¹": "144 197 306 310 759 827 886 1097 3700", "atoms_Å": "Ir 0.000 0.000 0.000; O 0.251 -1.560 -0.491; O 0.867 1.297 -0.553; O -1.515 0.346 0.913; H -2.399 0.522 0.539"}}, {"species": "IrO2(OH)⁻", "spin": "doublet", "⟨S²⟩_in_ωB97M-V": 0.76, "spins_relaxed": ["doublet", "quartet"], "starts_relaxed": {"by the learned potential": 30, "by DFT": 8}, "in_ωB97X-D3(BJ)": {"parts": [{"part": "Ir", "count": 1, "Hirshfeld_charge_e": 0.17, "Hirshfeld_spin": 0.55}, {"part": "O", "count": 2, "distances_Å": {"Ir–O": 1.732}, "Hirshfeld_charge_e": -0.45, "Hirshfeld_spin": 0.23}, {"part": "OH", "count": 1, "distances_Å": {"Ir–O": 1.926}, "Hirshfeld_charge_e": -0.26, "Hirshfeld_spin": -0.01}], "angles_degrees": {"O–Ir–O": [117, 126]}, "zero_point_energy_eV": 0.529, "harmonic_wavenumbers_cm⁻¹": "209 222 273 554 632 891 965 974 3822", "atoms_Å": "Ir 0.000 0.000 0.000; O 0.268 -1.634 -0.506; O 0.875 1.389 -0.550; O -1.383 0.296 1.307; H -2.201 0.450 0.823"}}], "notes_on_the_results": {"doubts": ["ωB97M-V is 0.40 eV from CCSD(T) for the vertical electron affinity (and over 0.35 eV for 1 threshold), so the main value is unsure.", "CCSD(T) is unsure, since its triples move it by 0.79 eV for e⁻ + IrO2(OH) → IrO(OH)⁻ + O (and over 0.6 eV for 3 more thresholds).", "The double hybrid lies 1.08 eV outside the other functionals' range for the vertical ionisation energy (and over 0.6 eV for the adiabatic ionisation energy). Either side may be wrong, as where one determinant describes a species badly.", "In the reference determinant of B2GP-PLYP-D3(BJ), IrO2(OH)⁺ is a mixture of spins (⟨S²⟩ is 0.99, against 0.75 for a pure doublet), which makes B2GP-PLYP-D3(BJ) less sure.", "In the reference determinant of B2GP-PLYP-D3(BJ), IrO2(OH)⁺ at the neutral's structure is a mixture of spins (⟨S²⟩ is 1.06, against 0.75 for a pure doublet), which makes B2GP-PLYP-D3(BJ) less sure.", "In ωB97M-V, IrO2(OH) at the anion's structure is a mixture of spins (⟨S²⟩ is 0.49, against 0.00 for a pure singlet), and no energy is corrected for that."]}, "run_times": ["search over shapes, conformers and spins, with the learned potential OrbMol-v2, 3 runs (3 to 5 atoms): 21 to 25 s each on 4 vCPUs (AMD EPYC).", "ωB97X-D3(BJ) relaxations of a neutral species, with its vibrations, and its single points in four functionals and with spin–orbit coupling, and its ions at that structure, its Hartree–Fock orbitals and its dipole in small fields, in PySCF, 5 runs (1 to 5 atoms): 21 to 1,235 s each on 4 vCPUs (AMD EPYC, Intel Xeon).", "CCSD(T) in a quadruple-zeta basis, in PySCF, 6 runs (5 atoms): 211 to 900 s each on 16 vCPUs (AMD EPYC).", "search over the ions' shapes, conformers and spins, with the learned potential OrbMol-v2, 3 runs (3 to 5 atoms): 20 to 33 s each on 4 vCPUs (AMD EPYC).", "ωB97X-D3(BJ) relaxations of a cation, with its vibrations, and its single points in four functionals and with spin–orbit coupling, in PySCF, 5 runs (1 to 5 atoms): 7 to 1,010 s each on 4 vCPUs (AMD EPYC, Intel Xeon).", "ωB97X-D3(BJ) relaxations of an anion, with its vibrations, and its single points in four functionals and with spin–orbit coupling, in PySCF, 5 runs (1 to 5 atoms): 10 to 993 s each on 4 vCPUs (AMD EPYC, Intel Xeon).", "CCSD(T) in a quadruple-zeta basis, in PySCF, 12 runs (3 to 4 atoms): 68 to 359 s each on 8 vCPUs (AMD EPYC, Intel Xeon).", "CCSD(T) in a quadruple-zeta basis, in PySCF, 6 runs (1 to 2 atoms): 5 to 10 s each on 4 vCPUs (AMD EPYC).", "a repeat of a neutral's Hartree–Fock orbitals, in PySCF (5 atoms): 11 s on 16 vCPUs (AMD EPYC).", "a repeat of two charges' ωB97M-V single points, for the orbital between them, in PySCF (5 atoms): 52 s on 4 vCPUs (AMD EPYC)."]}